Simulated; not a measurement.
{"formula": "VPt3", "space_group": "I4/mmm", "property": "phonon spectrum", "method": {"name": "harmonic phonons by finite displacements in r²SCAN", "program": "The DFT code for the forces and phonopy 4.13 for the interpolation, with our own scripts for the force constants and sums", "known_error": "In our tests on crystals that r²SCAN makes magnetic metals, the highest optical frequency at Γ, without any longitudinal shift, was typically 4% from the measured one and at worst 19% (12 crystals), but it gave a stable ferromagnet (hcp Co) a large imaginary mode in two programs."}, "notes": ["The force constants are from frozen waves at 14 distinct wavevectors, on a superlattice that is at least 10 Å across.", "Its magnetic state has less symmetry than its space group, as has any distortion that comes with it, which can split modes, and where it makes two kinds of one named point, the softer is listed.", "The electrons are smeared by 0.15 eV, which weakens any anomaly that comes from the Fermi surface.", "The sums over the modes are given whether or not the crystal survives to each temperature, and leave out anharmonicity, thermal expansion, the electrons' part and the spins' part.", "The k-points can move a metal's low modes far: in our tests a denser mesh raised one by half in one metal, and made a large imaginary one real in another.", "The spectrum is that of this magnetic state, and weak moments that the real metal lacks could hide an instability.", "An instability that the Fermi surface causes between the calculated wavevectors could be missed, as could a weak one to a uniform strain.", "The Debye temperature is that of a Debye spectrum with the same mean frequency, and can lie far from the usual one, which rests on the sound waves.", "The dispersion's lines are in the reciprocal axes of the conventional cell, and run from Γ up to the wave that doubles the primitive cell. A point with * is interpolated, which is least sure for the lowest branches, and can make a real mode imaginary. The moments make some equivalent directions unlike. Each line is only one of those, and its indices don't say which.", "Wavevectors q are in the reciprocal axes of the conventional cell.", "The values leave out spin–orbit coupling.", "The remaining notes are on the crystal's structure and ground state.", "r²SCAN can give a metal moments that are too large, or that the real one lacks, and can choose the wrong order."], "structure": {"cell": {"a": 3.861, "c": 7.91}, "sites": [["V", "2a", 0, 0, 0], ["Pt", "2b", 0, 0, 0.5], ["Pt", "4d", 0, 0.5, 0.25]], "relaxed_in": "r²SCAN", "starting_structure": "a measured one from the Crystallography Open Database"}, "values": {"has_imaginary_modes": false, "highest_frequency_cm-1": 237, "optical_frequencies_at_gamma_cm-1": [108, 125, 127, 176, 177, 178, 178, 185, 187], "frequencies_at_zone_boundary_cm-1": {"q = (1/2, 1/2, 0)": [59, 88, 95, 104, 105, 121, 139, 172, 183, 197, 200, 202], "q = (1/2, 0, 1/2)": [80, 94, 104, 112, 124, 134, 146, 148, 171, 192, 196, 237], "q = (0, 0, 1)": [81, 84, 88, 91, 106, 127, 150, 173, 174, 189, 190, 236]}, "dispersion_cm-1": {"(ζ, 0, 0)": {"ζ = 0": [0, 0, 0, 108, 125, 127, 176, 177, 178, 178, 185, 187], "ζ = 1/4*": [52, 57, 81, 101, 129, 136, 156, 162, 177, 188, 188, 206], "ζ = 1/2": [83, 83, 87, 125, 129, 137, 144, 146, 166, 197, 201, 234], "ζ = 3/4*": [82, 87, 95, 96, 110, 132, 156, 168, 170, 193, 214, 226], "ζ = 1": [81, 84, 88, 91, 106, 127, 150, 173, 174, 189, 190, 236]}, "(ζ, ζ, 0)": {"ζ = 0": [0, 0, 0, 108, 125, 127, 176, 177, 178, 178, 185, 187], "ζ = 1/8*": [30, 44, 67, 100, 127, 133, 164, 167, 180, 183, 188, 199], "ζ = 1/4": [55, 77, 89, 107, 135, 141, 142, 151, 180, 186, 193, 218], "ζ = 3/8*": [62, 89, 95, 104, 109, 132, 144, 171, 178, 193, 199, 214], "ζ = 1/2": [60, 91, 94, 103, 105, 120, 143, 178, 184, 197, 201, 206]}, "(0, 0, ζ)": {"ζ = 0": [0, 0, 0, 108, 125, 127, 176, 177, 178, 178, 185, 187], "ζ = 1/4*": [30, 30, 46, 109, 122, 123, 175, 177, 177, 180, 185, 195], "ζ = 1/2": [54, 55, 84, 109, 112, 114, 168, 177, 177, 184, 186, 214], "ζ = 3/4*": [71, 73, 99, 101, 108, 112, 158, 175, 175, 188, 189, 230], "ζ = 1": [81, 84, 88, 91, 106, 127, 150, 173, 174, 189, 190, 236]}}, "density_of_states": {"bin_width_cm-1": 20, "percent_of_modes": [0, 1, 2, 10, 12, 14, 12, 9, 12, 17, 7, 4]}, "mean_frequency_cm-1": 141, "mean_frequency_by_element_cm-1": {"V": 198, "Pt": 122}, "debye_temperature_of_the_mean_frequency_K": 271, "widest_gap_cm-1": 0, "zero_point_energy_meV_per_atom": 26.2, "vibrational_free_energy_meV_per_atom": {"50 K": 26, "100 K": 21, "200 K": 0, "298 K": -33, "600 K": -178, "1000 K": -430}, "vibrational_entropy_J_per_K_mol_atoms": {"50 K": 3.9, "100 K": 13.2, "200 K": 27.5, "298 K": 36.8, "600 K": 53.8, "1000 K": 66.5}, "isochoric_heat_capacity_J_per_K_mol_atoms": {"50 K": 8.6, "100 K": 17.7, "200 K": 22.7, "298 K": 23.9, "600 K": 24.7, "1000 K": 24.8}, "isochoric_specific_heat_at_298_K_J_per_g_K": 0.15, "mean_on_site_force_constant_N_per_m": {"V": 120, "Pt": 189}, "rms_displacement_along_one_axis_at_298_K_Å": {"V": 0.068, "Pt": 0.062}, "rms_displacement_along_one_axis_at_0_K_Å": {"V": 0.042, "Pt": 0.028}, "rms_displacement_by_axis_at_298_K_Å": {"V": {"c": 0.068, "perpendicular to c": 0.067}, "Pt": {"c": 0.063, "perpendicular to c": 0.061}}}, "ground_state": {"method": "r²SCAN", "program": "dft", "energy_above_hull_meV_per_atom": 0, "magnetic_order": "antiferromagnetic"}, "notes_on_the_results": {"notes": ["The zone's boundary is listed only where a wave doubles the cell. The softest mode there has 100% of its kinetic energy on Pt. Pt moves furthest.", "The spectrum has no gap wider than 6 cm⁻¹.", "The forces are those of its calculated antiferromagnetic order at 0 K."]}, "run_times": {"this_property": ["r²SCAN single point, 18 runs (spin-polarised): from 21 s (8 atoms, 1,152 k-points) to 3.9 min (16 atoms, 576 k-points) on 16 vCPUs (AMD EPYC), summing to 33 min.", "r²SCAN single point, 30 runs (spin-polarised): from 2.1 min (16 atoms, 576 k-points) to 18 min (32 atoms, 288 k-points) on 16 vCPUs, summing to 3.5 h.", "phonopy, phonon spectrum and thermal properties from given force constants (4 atoms): 2 s on 4 vCPUs (AMD EPYC).", "phonopy, phonon density of states from given force constants (4 atoms): 2 s on 4 vCPUs (AMD EPYC).", "phonopy, phonon dispersion from given force constants (4 atoms): 2 s on 4 vCPUs (AMD EPYC).", "Together these used 65 vCPU-hours."]}}